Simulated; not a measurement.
{"formula": "U3NpOs2", "space_group": "Cm", "property": "orbital make-up of the electronic states", "method": {"name": "r²SCAN, with Löwdin's projections of the states", "program": "our DFT code", "known_error": "In our tests on 61 crystals, our DFT code and VASP agreed within 0.05 eV on a centre and 1 point on a share nine times in ten, but another choice of orbitals often changes a share by 10 to 60% of itself, and typically moves a centre by 0.1 eV, or by 0.3 for an early metal's d and 0.7 for a metal's p."}, "notes": ["Our DFT code projects the states on free atoms' orbitals, made orthogonal by Löwdin's method, and our own script averages over energy, so counts and shares are approximate.", "A shell's centre is the mean energy of the middle 80% of its filled states, over all its element's atoms, and its marks are the means around their 10% and 90% points. Its count includes its share of the bonds, so a formally empty shell has one too.", "Energies are from the Fermi level, and states are counted down to −12 eV, or −17 for U 6d and Np 6d. A shell may have gaps between its marks, so its centre is a mean and needn't be a level. Weight in a distant band can pull a mark far out, and the centre too.", "In reality the 5f states of U and Np are much changed by spin–orbit coupling and by correlation, which are left out, so their figures are only a rough guide.", "Densities of states are of both spins, and are converged to about 5%, except beside narrow peaks and in dips. Those at the Fermi level are averaged over about 0.1 eV, so beside a steep edge they take in its tail.", "The rest of the states lies in shells that aren't named, such as most elements' outer s, or in no orbital, as between the atoms. Most metals' empty p shells aren't projected on, so their neighbours' counts and shares take in part of that weight.", "The d shells of U and Np are wide enough to take in part of the neighbours' states, so their weight in the filled states and at the Fermi level can be too high.", "These states are calculated without spin–orbit coupling, which would split Os 5d.", "The remaining notes are on the crystal's structure and ground state.", "A partly filled 5f shell has several states in r²SCAN, and a calculation can end in one that is up to 0.1 eV per atom above the lowest, with another gap and another ranking of the magnetic orders. In our tests, r²SCAN's volumes for metals with moments on uranium, plutonium or americium ran from 6% too small to 15% too large.", "The ground state's moments on uranium and neptunium are the spins alone, without the orbital moments that spin–orbit coupling brings. The real moments on uranium and neptunium, and their order, may be quite different, and in many such metals they vanish.", "DFT can miss strong correlation in the 5f bands of uranium and neptunium, so the real states at the Fermi level may be quite different.", "r²SCAN can give a metal moments that are too large, or that the real one lacks, and can choose the wrong order."], "structure": {"cell": {"a": 10.125, "b": 4.567, "c": 5.93, "beta": 126.45}, "sites": [["U", "2a", 0, 0, 0], ["U", "2a", 0.0225, 0, 0.4563], ["U", "2a", 0.3499, 0, 0.37], ["Np", "2a", 0.338, 0, 0.9267], ["Os", "2a", 0.6462, 0, 0.9126], ["Os", "2a", 0.7057, 0, 0.4617]], "relaxed_in": "r²SCAN", "starting_structure": "a calculated one from the Alexandria database"}, "values": {"filled_shells": {"U 6d": {"electrons_per_atom": 2.7, "centre_eV": -2.96, "lower_mark_eV": -5.1, "upper_mark_eV": -0.8}, "U 5f": {"electrons_per_atom": 3.1, "centre_eV": -1.2, "lower_mark_eV": -3.2, "upper_mark_eV": -0.2}, "Np 6d": {"electrons_per_atom": 2.5, "centre_eV": -2.98, "lower_mark_eV": -5.1, "upper_mark_eV": -0.9}, "Np 5f": {"electrons_per_atom": 4.3, "centre_eV": -1.12, "lower_mark_eV": -2.8, "upper_mark_eV": -0.3}, "Os 5d": {"electrons_per_atom": 6.6, "centre_eV": -2.87, "lower_mark_eV": -4.2, "upper_mark_eV": -1.3}}, "states_at_the_fermi_level_per_eV_per_atom": 1.14, "mean_states_per_eV_per_atom_in_ranges_from_the_fermi_level": {"−1.5 to 0 eV": 1.51, "−0.3 to 0 eV": 1.45, "0 to 0.3 eV": 1.26, "0 to 1.5 eV": 2.18}, "shares_at_the_fermi_level_percent": {"U 5f": 56, "Np 5f": 17, "U 6d": 10, "Os 5d": 9, "Np 6d": 3, "the rest": 5}, "states_at_the_fermi_level_per_eV_per_atom_of_its_element": {"U 6d": 0.23, "U 5f": 1.28, "Np 6d": 0.19, "Np 5f": 1.19, "Os 5d": 0.32}}, "ground_state": {"method": "r²SCAN", "program": "our DFT code", "energy_above_hull_meV_per_atom": 42, "magnetic_order": "antiferromagnetic"}, "notes_on_the_results": {"notes": ["Within 1.5 eV of the Fermi level the density of states, per eV and atom and averaged over about 0.1 eV, is highest (3.08) at the upper end of that range. Within 1.5 eV of the Fermi level it is lowest (1.07) at +0.05 eV."]}, "run_times": {"this_property": ["Our DFT code, r²SCAN single point with density of states (12 atoms, 9×9×9 k-mesh, 16×16×16 k-mesh for the density of states, spin-polarised): 10 min on 16 vCPUs (AMD EPYC)."]}}